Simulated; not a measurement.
{"formula": "Tl2TeO3", "space_group": "P2_1/c", "property": "point defect", "of": {"defect": "interstitial H"}, "method": {"name": "r²SCAN+rVV10 supercell at one k-point, searched from several starting structures in PBEsol, corrected for its size, and set against HSE06's band edges", "program": "VASP 6.6.1, with our DFT code for the band edges and the permittivity, and pydefect 0.10.1 for the correction", "known_error": "Hydrogen's levels were 0.07 eV from measured ones on average in eight semiconductors, though in wide gaps it came out deep where a shallow state is also seen; formation energies were 0.5 eV off for Schottky and Frenkel pairs, nearly all in halides, and a like calculation of neutral oxygen vacancies was 0.8 eV off."}, "notes": ["Charges from +1 to −1 were calculated, in a supercell of 48 atoms whose images lie 9.6 Å apart. There, at one mean-value k-point, away from Γ, VASP relaxed twelve defect structures with PBEsol, and then, with r²SCAN+rVV10, the best at each charge that the defect held. A relaxation stops, often at its first step in the second functional, once it is predicted to gain under 4 meV more in the first or 8 meV in the second, and that gain is counted. One that runs out of steps may have up to 50 meV left. The size correction (after Kumagai and Oba) uses a static permittivity of 17 to 20 by axis.", "Only its likeliest places were calculated, so a lower one may have been missed. Only the nearest neighbours are listed, so longer bonds may be left out. In such a compound of Tl, HSE06's gap may be too wide as well as too narrow, and the levels' depths err with it. The edges' error also passes into the formation energies of charged states, and of those with a shallow or localised carrier.", "The remaining notes are on the crystal's structure and ground state.", "The gap in r²SCAN+rVV10 is typically 20 to 30% too narrow, by our tests."], "structure": {"cell": {"a": 8.877, "b": 4.824, "c": 11.693, "beta": 109.48}, "sites": [["Tl", "4e", 0.0044, 0.2348, 0.3854], ["Tl", "4e", 0.3079, 0.2305, 0.1884], ["Te", "4e", 0.3339, 0.7494, 0.4291], ["O", "4e", 0.1142, 0.7006, 0.3424], ["O", "4e", 0.3312, 0.1384, 0.4265], ["O", "4e", 0.4078, 0.6956, 0.2976]], "relaxed_in": "r²SCAN+rVV10", "starting_structure": "a calculated one from the Materials Cloud three-dimensional crystals database, as copied in the data set Massive Atomic Diversity"}, "values": {"host_band_gap_eV": 3.1, "stable_charges": [1, -1], "transition_levels": [{"charges": "+1/-1", "above_valence_band_eV": 2.41, "below_conduction_band_eV": 0.69}], "formation_energy_with_fermi_level_at_valence_band_top_eV": {"+1": -0.98, "-1": 3.83}, "formation_energy_with_fermi_level_in_mid_gap_eV": 0.57, "growth_for_these_energies": {"favours_the_defect": "most", "chemical_potentials_from_elements_at_0_K_eV": {"H": -0.75}, "in_equilibrium_with": ["solid Tl₂Te from the Materials Project", "solid H₂O from the Materials Project"]}}, "ground_state": {"method": "r²SCAN+rVV10", "program": "our DFT code", "energy_above_hull_meV_per_atom": 0, "magnetic_order": "none"}, "notes_on_the_results": {"notes": ["Aligned by the mean electrostatic potential, HSE06's valence-band top lies 0.28 eV below r²SCAN+rVV10's, and its conduction-band bottom 0.22 eV above r²SCAN+rVV10's, whose gap is 2.60 eV with the supercell's settings. These values leave out spin–orbit coupling, which narrows the ground state's gap by 0.10 eV. Unless it is said below, a deep level stays put while those edges move, so its depth changes by that edge's shift.", "The level (+1/−1) takes more than one electron at once (negative U), and there the charge 0 lies 0.34 eV higher with its electron self-trapped (and its self-interaction taken out).", "At a charge of +1, it has 1 O at 0.97 Å. At a charge of −1, it has 1 Te at 1.98 Å and 1 Tl at 2.46 Å.", "From H₂ gas at 1000 K and 1 bar, whatever else that would form, H⁺ costs −1.02 eV with the Fermi level at the valence-band top.", "The following capture's numbers are only for information, and aren't settled, since one of its two states is never stable. At a charge of 0 the defect can capture a hole from the valence-band top, which frees 2.75 eV. The atoms then move, by 4.4 amu^½ Å in mass-weighted distance, and give 1.08 eV to phonons, so the emission peaks at 1.67 eV. Of that relaxation, 0.23 eV is the correction for the cell's size, mostly for the ions' polarisation beyond it. The motion and its forces are only those within the cell. By the forces that set off that motion, the phonons' mean energy is 54 meV, and so the Huang–Rhys factor is 20. That makes the band 0.57 eV wide at half its height in the cold, and 0.64 eV at 300 K. The two states' parabolas cross 0.65 eV up, which is the classical barrier to capture without light. Any error in HSE06's gap passes into these energies. This capture is at the level (+1/0), 2.75 eV above the valence-band top and 0.34 eV below the conduction-band bottom. That isn't among the levels above, since the state at a charge of 0 misses being stable by 0.34 eV where it comes nearest. In that state the electron traps itself. 39% of its orbital is on one Te, with 27% in all on two O nearby. The Te's 4 bonds to O, of 1.86 to 2.21 Å, lengthen by between 0.00 and 0.25 Å.", "With the Fermi level at the valence-band top, the formation energy is 1.77 eV at a charge of 0. By these runs that charge is never stable.", "H₂ and O₂ are taken as no richer than at 1000 K and 1 bar, and all else is at 0 K. Steam and hydrogen's other gaseous compounds are counted only as solids at 0 K, so in a crystal that hydrogen reduces easily the true formation energy is higher. With the Fermi level less than 0.98 eV above the valence-band top its energy is below zero, so it would form until it had pushed the Fermi level back."]}, "run_times": {"this_property": ["Our DFT code, r²SCAN single point (24 atoms, 18 k-points): 15 s on 4 vCPUs (AMD EPYC).", "Our DFT code, r²SCAN single point (24 atoms, 96 k-points): 14 s on 16 vCPUs (AMD EPYC).", "Our DFT code, r²SCAN single point with band energies, 4 runs (24 atoms, 18 k-points): from 8 s (bands at 15 k-points) to 21 s (bands at 74 k-points) on 16 vCPUs (AMD EPYC), summing to 54 s.", "Our DFT code, HSE06 single point with band energies (24 atoms, 18 k-points, bands at 2 k-points): 3.0 min on 16 vCPUs (AMD EPYC).", "Our DFT code, r²SCAN single point with band energies (24 atoms, 50 k-points, bands at 4 k-points): 27 s on 4 vCPUs (Intel Xeon Platinum 8175M).", "Our DFT code, r²SCAN DFPT Γ-point phonons, permittivity and Born charges with their ground state (24 atoms, 36 k-points, further k-points of its own for the field's response): 2.1 min on 16 vCPUs (Intel Xeon 6975P-C).", "pydefect, finite-size charge corrections, 15 runs: 2 to 4 s each on 4 vCPUs (AMD EPYC), summing to 40 s.", "Its runs, timed or not, include those on the perfect crystal, and any on an element, but not those behind its hull of competing phases."]}}